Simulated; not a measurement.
{"formula": "La2Co3IrSi4", "space_group": "P-4m2", "property": "Bader charges", "method": {"name": "r²SCAN, with Bader's analysis of the density", "program": "our DFT code", "known_error": "In our tests on over 100 crystals, our DFT code's and VASP's mean charges of an element differed by 0.01 e in the median, and by about 0.3 e at most, in perchlorates, where our DFT code's match a calculation with all the electrons."}, "notes": ["Sites are numbered by element in the order of the structure's list, and are given only where an element's atoms differ by 0.05 e or more.", "A Bader charge is not an oxidation state: in a salt it's usually smaller, and in an alloy it also counts how the atoms share the space.", "Our own script averages the atoms' charges, and gives any maximum of the density on a bond between two like atoms of a non-metal or metalloid to those atoms.", "Electrons between the atoms, as in an electride, count as an atom's unless the density has a maximum there.", "The values leave out spin–orbit coupling.", "The remaining notes are on the crystal's structure and ground state.", "r²SCAN puts the magnetic metals Cr, Fe and Co too low in energy beside many of their compounds, so one that has been made can seem unstable, most of all where that element is among its competing phases.", "r²SCAN can give a metal moments that are too large, or that the real one lacks, and can choose the wrong order."], "caution": "The crystal's structure or ground state is in some doubt; see the notes after the results.", "values": {"mean_charges_e": {"La": 1.53, "Co": -0.43, "Ir": -2.0, "Si": 0.06}, "charges_of_unlike_sites_e": {"Co1": -0.51, "Co2": -0.52, "Co3": -0.26, "Si1": 0.38, "Si2": -0.26}, "mean_basin_volumes_Å3": {"La": 20.0, "Co": 13.8, "Ir": 23.1, "Si": 15.2}}, "structure": {"cell": {"a": 4.031, "c": 10.187}, "sites": [["La", "2g", 0, 0.5, 0.2419], ["Co", "1a", 0, 0, 0], ["Co", "1b", 0.5, 0.5, 0], ["Co", "1c", 0.5, 0.5, 0.5], ["Ir", "1d", 0, 0, 0.5], ["Si", "2g", 0, 0.5, 0.6187], ["Si", "2g", 0, 0.5, 0.8926]], "relaxed_in": "r²SCAN", "starting_structure": "a guess, made by putting other elements into another crystal's structure, and relaxing or resizing it with learned potentials"}, "ground_state": {"method": "r²SCAN", "program": "our DFT code", "energy_above_hull_meV_per_atom": 1, "magnetic_order": "antiferromagnetic", "kind_of_order_is_decided_in_this_method": false}, "notes_on_the_results": {"notes": ["The remaining notes are on the crystal's structure and ground state.", "The magnetic order is undecided, since the lowest states are too close to rank with confidence.", "In its magnetic order, a distortion strains the crystal by up to 0.5%, which is averaged out in the structure that is given."]}, "run_times": {"this_property": ["Our DFT code, r²SCAN single point with Bader charges (20 atoms, 288 k-points, spin-polarised): 4.8 min on 16 vCPUs (AMD EPYC)."]}}